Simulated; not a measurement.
{"formula": "C7H10O6", "space_group": "P2_1", "property": "spin–orbit splittings at the band edges", "method": {"name": "r²SCAN with spin–orbit coupling", "program": "dft", "known_error": "In our tests on 11 semiconductors with no atom heavier than tellurium, r²SCAN's split-off energies were typically 5% under the measured ones (in Carrier and Wei, arXiv:cond-mat/0403409), while its gaps are usually too narrow, and its spin splittings have had only one test against measurement (Sakano et al., arXiv:1205.3005)."}, "notes": ["The bands, and so the gap, were made self-consistent with spin–orbit coupling, with no atom moved.", "Coordinates of k are in the reciprocal axes of the conventional cell.", "The remaining notes are on the crystal's structure and ground state.", "In a crystal of molecules, the gap in r²SCAN+rVV10 was typically 35 to 45% narrower than by G₀W₀ in our tests."], "caution": "The crystal's structure or ground state is in some doubt; see the notes after the results.", "values": {"r²SCAN_gap_without_the_coupling_eV": 4.91, "r²SCAN_gap_with_the_coupling_eV": 4.91, "valence_top_at": "near k = (0.42, 0, −0.21)", "conduction_bottom_at": "near k = (0, 0.5, 0.17)", "valence_spin_splitting_meV": 0, "valence_spin_splitting_coefficient_α_eV_Å": "under 0.05", "conduction_spin_splitting_meV": 0}, "structure": {"cell": {"a": 6.515, "b": 5.232, "c": 11.055, "beta": 85.73}, "sites": [["C", "2a", -0.0215, 0, 0.2761], ["C", "2a", 0.1059, 0.3627, 0.8285], ["C", "2a", 0.1364, 0.824, 0.5865], ["C", "2a", 0.233, 0.5224, 0.911], ["C", "2a", 0.3194, 0.9264, 0.5132], ["C", "2a", 0.4385, 0.2097, 0.8028], ["C", "2a", 0.4549, 0.4725, 0.8591], ["H", "2a", 0.0202, 0.7688, 0.1189], ["H", "2a", 0.0503, 0.8632, 0.3343], ["H", "2a", 0.0919, 0.1417, 0.2424], ["H", "2a", 0.1907, 0.7239, 0.9096], ["H", "2a", 0.2789, 0.5214, 0.0857], ["H", "2a", 0.2856, 0.118, 0.4823], ["H", "2a", 0.3497, 0.8013, 0.4347], ["H", "2a", 0.3292, 0.1361, 0.0528], ["H", "2a", 0.4549, 0.9238, 0.5653], ["H", "2a", 0.4924, 0.6081, 0.7849], ["O", "2a", 0.0377, 0.404, 0.4137], ["O", "2a", 0.1885, 0.6239, 0.6553], ["O", "2a", 0.1998, 0.421, 1.0305], ["O", "2a", 0.2441, 0.1565, 0.7827], ["O", "2a", 0.3948, 0.9673, 0.0568], ["O", "2a", 0.4222, 0.5603, 0.221]], "relaxed_in": "r²SCAN+rVV10", "starting_structure": "a measured one from the Crystallography Open Database"}, "ground_state": {"method": "r²SCAN+rVV10", "program": "dft", "energy_above_hull_meV_per_atom": 199, "magnetic_order": "none"}, "notes_on_the_results": {"notes": ["Without the coupling, neither edge is a threefold level that lies clear of the other bands, so no split-off energy is given.", "Spins at the valence edge: the band's two branches lie within 1 meV of each other. Near the zone-boundary point k = (0.5, 0, 0) they have no splitting that is linear in k, or one with a coefficient under 0.05 eV Å.", "Spins at the conduction edge: the band's two branches lie within 1 meV of each other. At the zone-boundary point k = (0, 0.5, 0) the level is fourfold, or nearly, so no one linear coefficient describes it.", "The remaining notes are on the crystal's structure and ground state.", "The crystal's relaxation moved far from the starting structure.", "Its volume ends 10% smaller and its cell's c ends 16% shorter than in the measured structure from which it began. The calculation leaves out thermal and zero-point expansion."]}, "run_times": {"this_property": ["r²SCAN single point (46 atoms, 24 k-points): 19 s on 4 vCPUs (AMD EPYC).", "r²SCAN single point (46 atoms, 108 k-points): 14 s on 16 vCPUs (AMD EPYC).", "r²SCAN single point with band energies, 3 runs (46 atoms, 24 k-points): from 12 s (bands at 26 k-points) to 24 s (bands at 69 k-points) on 16 vCPUs (AMD EPYC), summing to 48 s.", "r²SCAN+SOC single point with band energies (46 atoms, 24 k-points, with a search for the band edges over many further k-points): 2.0 min on 16 vCPUs (AMD EPYC).", "Together these used 50 vCPU-minutes."]}}